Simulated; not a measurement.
{"formula": "HgSnI2", "space_group": "R3m", "property": "effective masses", "method": {"name": "r²SCAN+rVV10 without spin–orbit coupling or phonons, as the bare bands' conductivity masses, averaged over each edge's carriers at 300 K", "program": "The DFT code and BoltzTraP2 26.3.1", "known_error": "In our tests against HSE06 with spin–orbit coupling, r²SCAN's mean masses were 8% off for the electrons of 12 semiconductors and 13% off for the holes of nine, which were mostly too light."}, "notes": ["A carrier's mass is the harmonic mean over directions.", "The distance to the next band is the least at one k-point, among the states within 0.1 eV of the edge.", "Spin–orbit coupling on its heavy atoms can change the masses markedly.", "The remaining notes are on the crystal's structure and ground state.", "The gap of a halide in r²SCAN+rVV10 is typically 25 to 35% too narrow, by our tests.", "With spin–orbit coupling a gap in r²SCAN+rVV10 is usually too narrow, so it needn't be nearer the real one than the gap without."], "caution": "The crystal's structure or ground state is in some doubt; see the notes after the results.", "structure": {"cell": {"a": 4.398, "c": 28.74}, "sites": [["Hg", "3a", 0, 0, 0], ["Sn", "3a", 0, 0, 0.1669], ["I", "3a", 0, 0, 0.5666], ["I", "3a", 0, 0, 0.7672]], "relaxed_in": "r²SCAN+rVV10", "starting_structure": "a calculated one from the Alexandria database"}, "values": {"electron_mass_mₑ": 0.32, "electron_masses_by_direction_mₑ": {"in the ab plane": 0.26, "along c": 0.55}, "electron_density_of_states_mass_mₑ": 0.31, "effective_density_of_conduction_states_at_300_K_per_cm3": 4.4e+18, "conduction_bottom_at": "Γ", "distance_to_the_next_conduction_band_eV": 0.73, "hole_mass_mₑ": 0.49, "hole_masses_by_direction_mₑ": {"in the ab plane": 0.73, "along c": 0.29}, "hole_density_of_states_mass_mₑ": 0.52, "effective_density_of_valence_states_at_300_K_per_cm3": 9.3e+18, "valence_top_at": "Γ", "distance_to_the_next_valence_band_eV": 1.65}, "ground_state": {"method": "r²SCAN+rVV10", "program": "dft", "energy_above_hull_meV_per_atom": 94, "magnetic_order": "none"}, "notes_on_the_results": {"notes": ["The remaining notes are on the crystal's structure and ground state.", "The crystal's strongest bonds, judged by their lengths, formed layers before its relaxation, and now form a three-dimensional network."]}, "run_times": {"this_property": ["r²SCAN+rVV10 single point with band energies, 4 runs (4 atoms, 64 k-points): from 7 s (bands at 34 k-points) to 18 s (bands at 138 k-points) on 4 vCPUs (Intel Xeon), summing to 52 s.", "r²SCAN+rVV10 single point with band energies, 2 runs (4 atoms, 64 k-points, bands at 320 k-points): 4 to 5 s each on 16 vCPUs (AMD EPYC).", "BoltzTraP2, band interpolation and Boltzmann transport (4 atoms, 2 bands, 352 irreducible k-points): 15 s on 4 vCPUs (Intel Xeon).", "Together these used 6.9 vCPU-minutes."]}}